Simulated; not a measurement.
{"formula": "La3CoBi", "space_group": "Pnma", "property": "Bader charges", "method": {"name": "r²SCAN+rVV10, with Bader's analysis of the density", "program": "our DFT code", "known_error": "In our tests on over 100 crystals, our DFT code's and VASP's mean charges of an element differed by 0.01 e in the median, and by about 0.3 e at most, in perchlorates, where our DFT code's match a calculation with all the electrons."}, "notes": ["Sites are numbered by element in the order of the structure's list, and are given only where an element's atoms differ by 0.05 e or more.", "A Bader charge is not an oxidation state: in a salt it's usually smaller, and in an alloy it also counts how the atoms share the space.", "Our own script averages the atoms' charges, and gives any maximum of the density on a bond between two like atoms of a non-metal or metalloid to those atoms.", "Electrons between the atoms, as in an electride, count as an atom's unless the density has a maximum there.", "The values leave out spin–orbit coupling.", "The remaining notes are on the crystal's structure and ground state.", "r²SCAN puts the magnetic metals Cr, Fe and Co too low in energy beside many of their compounds, so one that has been made can seem unstable, most of all where that element is among its competing phases."], "caution": "The crystal's structure or ground state is in some doubt; see the notes after the results.", "values": {"mean_charges_e": {"La": 1.1, "Co": -1.66, "Bi": -1.63}, "charges_of_unlike_sites_e": {"La1": 1.06, "La2": 1.09, "La3": 1.14}, "mean_basin_volumes_Å3": {"La": 26.6, "Co": 26.3, "Bi": 44.3}}, "structure": {"cell": {"a": 8.477, "b": 4.696, "c": 15.124}, "sites": [["La", "4c", 0.0388, 0.25, 0.0934], ["La", "4c", 0.1452, 0.25, 0.505], ["La", "4c", 0.286, 0.25, 0.7973], ["Co", "4c", 0.175, 0.25, 0.9367], ["Bi", "4c", 0.4217, 0.25, 0.1805]], "relaxed_in": "r²SCAN+rVV10", "starting_structure": "a guess, made by putting other elements into another crystal's structure, and relaxing or resizing it with learned potentials"}, "ground_state": {"method": "r²SCAN+rVV10", "program": "our DFT code", "energy_above_hull_meV_per_atom": 1, "magnetic_order": "antiferromagnetic", "kind_of_order_is_decided_in_this_method": false}, "notes_on_the_results": {"notes": ["The remaining notes are on the crystal's structure and ground state.", "The magnetic order is undecided, since the lowest states are too close to rank with confidence. Only some starts reach its moments, and DFT often gives such a metal moments that the real one lacks, so this one's may not be real."]}, "run_times": {"this_property": ["Our DFT code, r²SCAN+rVV10 single point with Bader charges (40 atoms, 96 k-points, spin-polarised): 32 min on 16 vCPUs (AMD EPYC)."]}}